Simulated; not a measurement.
{"formula": "Na2TeI6", "space_group": "R-3", "property": "refractive index and optical absorption", "method": {"name": "r²SCAN with spin–orbit coupling, by independent particles, with the shift that would give HSE06's gap without the coupling, and without excitons, local fields or phonons", "program": "dft", "known_error": "In our tests it missed 15 measured gaps of compounds of Tl, Pb or Bi by 0.4 eV on average, mostly too low, and eight refractive indices were 4% too high."}, "notes": ["Each transition is smeared by 0.1 eV, which limits how well an onset is placed.", "Local fields would lower the index and the absorption most for light polarised perpendicular to its layers. In our tests on four layered semiconductors, that index less the one within the layers was 0.2 to 0.6 too high, so a large birefringence may be half the real one, and a small one many times too small or of the wrong sign.", "The onsets share the error of HSE06's gap. In our tests on 150 semiconductors to which it gave 1 to 4 eV, HSE06 missed the measured gap by 0.3 eV on average, and was up to about 1 eV too narrow in ionic ones.", "The remaining notes are on the crystal's structure and ground state.", "The gap of a halide in r²SCAN+rVV10 is typically 25 to 35% too narrow, by our tests.", "With spin–orbit coupling a gap in r²SCAN+rVV10 is usually too narrow, so it needn't be nearer the real one than the gap without."], "structure": {"cell": {"a": 7.66, "c": 20.3}, "sites": [["Na", "6c", 0, 0, 0.326], ["Te", "3a", 0, 0, 0], ["I", "18f", 0.0166, 0.3208, 0.0864]], "relaxed_in": "r²SCAN+rVV10", "starting_structure": "a calculated one, made by putting other elements into a structure from the Materials Project or the Crystallography Open Database and relaxing it with the learned potential PET-OMat"}, "values": {"refractive_index_at_long_wavelengths": 2.58, "electronic_permittivity": 6.67, "refractive_index_at_589_nm": 3.33, "refractive_index_at_589_nm_by_polarisation": {"across c": 3.29, "along c": 3.41}, "birefringence_at_long_wavelengths": 0.058, "birefringence_at_589_nm": 0.118, "abbe_number": null, "onset_of_direct_absorption_at_1_per_μm_eV": 2.26, "onset_above_band_gap_eV": 0.08, "onset_of_direct_absorption_at_10_per_μm_eV": 2.34, "direct_absorption_at_589_nm_per_μm": 0, "efficiency_of_an_ideal_solar_cell_0.5_μm_thick_by_direct_absorption_percent": 16.6}, "ground_state": {"method": "r²SCAN+rVV10", "program": "dft", "energy_above_hull_meV_per_atom": 0, "magnetic_order": "none"}, "notes_on_the_results": {"notes": ["Every transition is moved up by 0.42 eV, which without the coupling would make the least direct gap 2.68 eV, as in HSE06. The coupling narrows r²SCAN's least direct gap by 0.42 eV, to 1.84 eV, which the shift makes 2.26 eV. It narrows r²SCAN's band gap by 0.40 eV, and the same change turns the 2.57 eV in HSE06 into 2.17 eV.", "Up to 9 eV, the mean ε₂, smoothed by 0.1 eV, has peaks of 12 at 3.0 eV, 1.2 at 5.4 eV and 6.2 at 7.8 eV.", "The mean index rises by 0.4090 from 656 to 486 nm, for an Abbe number of 5.7, which doesn't count, since the crystal absorbs at or near those wavelengths.", "Sunlight (AM1.5G) offers 11.1 mA/cm² above the band gap of 2.17 eV, of which a film 500 nm thick on a mirror, with no reflection at its front, absorbs 9.7 by direct transitions. With only the radiative loss of a perfect absorber with that gap, a film's efficiency would be 16.6%.", "Without the coupling, by the same functional and shift, absorption would reach 1 per μm at 2.68 eV, which is 0.11 eV above its band gap of 2.57 eV; the index at 589 nm would be 3.04; a film's efficiency would be 8.8%."]}, "run_times": {"this_property": ["r²SCAN single point, 2 runs (9 atoms): 5 s (3×3×3 k-mesh) and 21 s (5×5×5 k-mesh) on 4 vCPUs.", "r²SCAN single point with band energies, 3 runs (9 atoms, 3×3×3 k-mesh): from 14 s (bands at 30 k-points) to 15 s (bands at 15 k-points) on 4 vCPUs, summing to 44 s.", "r²SCAN single point with band energies (9 atoms, 3×3×3 k-mesh, bands at 83 k-points): 10 s on 16 vCPUs (AMD EPYC).", "HSE06 single point with band energies (9 atoms, 3×3×3 k-mesh, bands at 7 k-points): 18 s on 16 vCPUs (AMD EPYC).", "r²SCAN+SOC single point with band energies (9 atoms, 3×3×3 k-mesh, with a search for the band edges over many further k-points): 7 s on 16 vCPUs (AMD EPYC).", "r²SCAN+SOC single point with independent-particle optics (9 atoms, 50 k-points, 1,350-point k-mesh for the optics, 254 bands): 4.9 min on 16 vCPUs (AMD EPYC).", "r²SCAN single point with independent-particle optics (9 atoms, 50 k-points, 1,350-point k-mesh for the optics, 127 bands): 40 s on 16 vCPUs (AMD EPYC).", "r²SCAN single point with independent-particle optics (9 atoms, 4×4×4 k-mesh, 127 bands, k·p interpolation between the k-points): 83 s on 4 vCPUs (Intel Xeon).", "Together these used 1.8 vCPU-hours."]}}